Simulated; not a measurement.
{"formula": "SrMg2As2", "space_group": "P-3m1", "property": "point defect", "of": {"defect": "Mg on Sr's site"}, "method": {"name": "HSE06 supercell at one k-point, with the atoms held where r²SCAN+rVV10 left them after a search in PBEsol, and corrected for its size", "program": "VASP 6.6.1, with our DFT code for the band gap and the permittivities, and pydefect 0.10.1 for the correction"}, "notes": ["Charges from +2 to −2 were calculated, in a supercell of 50 atoms whose images lie 10.6 Å apart. There, at one mean-value k-point, away from Γ, VASP relaxed 16 defect structures with PBEsol, and then, with r²SCAN+rVV10, the best at each charge that the defect held. A relaxation stops, often at its first step in the second functional, once it is predicted to gain under 4 meV more in the first or 8 meV in the second, and that gain is counted. One that runs out of steps may have up to 50 meV left. The size correction (after Kumagai and Oba) uses a static permittivity of 12.4 to 14.2 by axis.", "VASP then ran HSE06 on one of the defect's structures and on the perfect cell, with the atoms held. Those are the states that were stable in r²SCAN or might become so, and the hybrid hasn't tested any other charge. The valence-band top is the perfect cell's highest level, moved by r²SCAN's step from its k-point to the true top, and the gap of 2.0 eV is HSE06's by our DFT code.", "An electron that might trap itself beside it wasn't sought. Only the nearest neighbours are listed, so longer bonds may be left out.", "The remaining notes are on the crystal's structure and ground state.", "The gap in r²SCAN+rVV10 is typically 20 to 30% too narrow, by our tests."], "structure": {"cell": {"a": 4.401, "c": 7.385}, "sites": [["Sr", "1a", 0, 0, 0], ["Mg", "2d", "1/3", "2/3", 0.3715], ["As", "2d", "1/3", "2/3", 0.738]], "relaxed_in": "r²SCAN+rVV10", "starting_structure": "a calculated one from the Materials Project"}, "values": {"host_band_gap_eV": 1.95, "stable_charges": [0], "transition_levels": []}, "ground_state": {"method": "r²SCAN+rVV10", "program": "our DFT code", "energy_above_hull_meV_per_atom": 0, "magnetic_order": "none"}, "notes_on_the_results": {"notes": ["The defect is neutral at every Fermi level, with no level found in the gap. No positive state was found to be stable in the gap. No negative state was found to be stable in the gap.", "Counting from the valence-band top, the study from r²SCAN+rVV10's energies, in the same gap, has no level in the gap.", "At a charge of 0, it has 6 As at 3.08 to 3.12 Å and 6 Mg at 3.72 Å, where Sr had 6 As at 3.19 Å and 6 Mg at 3.74 Å."], "on_the_method": {"known_error": "This sort of defect wasn't checked systematically, but donors' levels deeper than 0.1 eV were 0.3 eV from measured ones on average, and anion vacancies' 0.5 eV."}}, "run_times": {"this_property": ["Our DFT code, r²SCAN single point, 2 runs (5 atoms): 6 s (75 k-points) and 7 s (375 k-points) on 4 vCPUs (AMD EPYC).", "Our DFT code, r²SCAN single point with band energies, 2 runs (5 atoms, 75 k-points): 7 s (bands at 25 k-points) and 9 s (bands at 69 k-points) on 4 vCPUs (AMD EPYC).", "Our DFT code, HSE06 single point with band energies (5 atoms, 75 k-points, bands at 4 k-points): 20 s on 16 vCPUs (AMD EPYC).", "Our DFT code, r²SCAN single point with band energies (5 atoms, 196 k-points, bands at 4 k-points): 6 s on 4 vCPUs (AMD EPYC).", "Our DFT code, r²SCAN DFPT Γ-point phonons, permittivity and Born charges with their ground state (5 atoms, 144 k-points, 320-point k-mesh for the density and further k-points of its own for the field's response): 20 s on 16 vCPUs (AMD EPYC).", "pydefect, finite-size charge corrections, 14 runs: 2 to 3 s each on 4 vCPUs (AMD EPYC), summing to 29 s.", "Its runs, timed or not, include those on the perfect crystal, and the semilocal search for the defect's structures."]}}